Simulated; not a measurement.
{"formula": "CuV3O8", "space_group": "P-1", "property": "relaxed structure and formation energy", "method": {"name": "r²SCAN", "program": "dft", "known_error": "On oxides and halides in our tests, it missed measured formation enthalpies by 0.07 eV per atom and volumes by 1% on average. Its competing phases and elements may have used any of our builds. Put on one zero, their energies agreed within 0.13 meV per atom in nine of ten, but about one magnetic run in fifty ended in another state."}, "notes": ["A learned potential took the relaxation's first steps, and DFT finished it. No distortion of lower symmetry was looked for, except any that an order of spins or orbitals brings, so the crystal may be unstable against one.", "The hull is built from a list of measured and predicted phases of these elements, in the same method. Most of those were relaxed by a learned potential and then loosely by DFT, which in a few left the potential's cell as it was.", "In our tests the cohesive energies of 22 transition metals missed by 0.4 eV per atom on average, and a compound carries its elements' errors in proportion.", "A label such as V1 counts that element's sites, in the structure's order.", "The formation energy is relative to fcc Cu, bcc V and O₂ molecules.", "r²SCAN binds monovalent Cu in oxides too weakly against divalent Cu and the metal, by about 0.1 eV for each Cu atom in our test against measurement. So it makes Cu₂O unstable against CuO and Cu, though the real one is stable.", "r²SCAN can choose the wrong magnetic order, or give one to a crystal that really has none."], "caution": "Some of these results are doubtful; see the notes after them.", "structure": {"cell": {"a": 4.88, "b": 5.186, "c": 6.547, "alpha": 82.51, "beta": 88.49, "gamma": 66.7}, "sites": [["Cu", "1a", 0, 0, 0], ["V", "1b", 0, 0, 0.5], ["V", "2i", 0.3659, 0.3225, 0.7257], ["O", "2i", 0.2161, 0.2368, 0.9389], ["O", "2i", 0.2324, 0.2127, 0.5361], ["O", "2i", 0.2356, 0.8515, 0.2595], ["O", "2i", 0.2533, 0.6916, 0.6776]], "relaxed_in": "r²SCAN", "before_relaxation": {"source": "a calculated one from the Open Quantum Materials Database", "space_group": "C2/m", "cell": {"a": 8.187, "b": 5.561, "c": 6.261, "beta": 92.91}, "sites": [["Cu", "2a", 0, 0, 0], ["V", "2c", 0, 0, 0.5], ["V", "4i", 0.3524, 0, 0.2627], ["O", "4i", 0.2294, 0, 0.4779], ["O", "4i", 0.2321, 0, 0.0387], ["O", "8j", 0.0235, 0.2381, 0.7299]]}}, "values": {"formation_energy_eV_per_atom": -2.227, "energy_above_hull_meV_per_atom": 27, "cohesive_energy_eV_per_atom": 5.61, "band_gap_eV": 0.43, "gap_is_direct": false, "least_direct_gap_eV": 0.6, "density_g_per_cm3": 3.79, "volume_Å3_per_atom": 12.57, "magnetic_order": "ferrimagnetic", "kind_of_order_is_decided_in_this_method": true, "net_moment_μB_per_formula_unit": 0.0, "dimensions_of_bonding": 3, "is_polar": false, "nearest_neighbours_Å": {"V–O": 1.65, "Cu–O": 1.91}, "neighbours": {"Cu": "4 O (2 at 1.91 and 2 at 1.97 Å) [CuO₄ square]", "V1": "6 O (2 at 1.86, 2 at 1.91 and 2 at 1.98 Å) [VO₆ octahedron]", "V2": "4 O at 1.65 to 1.79 Å [VO₄ tetrahedron]", "O1": "1 V at 1.65 Å and 1 Cu at 1.91 Å (V–O–Cu 132°)", "O2": "2 V at 1.68 and 1.91 Å (140° apart)", "O3": "2 V at 1.79 and 1.98 Å and 1 Cu at 1.97 Å", "O4": "2 V at 1.76 and 1.86 Å (140° apart)"}, "shortest_distances_of_other_pairs_Å": {"Cu–V": 3.26, "V–V": 3.3}, "lowest_mixture_of_other_formulas": [{"formula": "V6O13", "space_group": "C2/m", "share_of_atoms": 0.396, "formation_energy_eV_per_atom": -2.591, "structure_is_from": "the Materials Project"}, {"formula": "CuV2O6", "space_group": "P-1", "share_of_atoms": 0.375, "formation_energy_eV_per_atom": -2.122, "structure_is_from": "the Materials Project"}, {"formula": "Cu2V2O7", "space_group": "C2/c", "share_of_atoms": 0.229, "formation_energy_eV_per_atom": -1.888, "structure_is_from": "the Materials Project"}], "energy_above_that_mixture_meV_per_atom": 27}, "notes_on_the_results": {"notes": ["The crystal's relaxation began in space group C2/m with 12 atoms in the primitive cell, and didn't keep that symmetry.", "Through its 4 O, Cu shares corners with 6 V. Through its 6 O, V1 shares corners with 2 Cu and 6 V (V–O–V 122 to 140°). Through its 4 O, V2 shares corners with 2 Cu and 3 V (V–O–V 122 to 140°).", "Another structure of this formula, one from OQMD in space group C2/m, lies 14 meV per atom above the crystal.", "The band gap is indirect, from the zone-boundary point k = (0.5, 0.5, 0.5) to a point near k = (0.13, 0.15, −0.11). Both edges of the gap belong to the spin of the negative moments. The least direct gap within one spin lies at the zone-boundary point k = (0.5, 0, −0.5). Here k is in the reciprocal axes of the conventional cell.", "Without a U, the gap in r²SCAN of a compound with moments on an open d shell can be several times too narrow."]}, "run_times": {"relaxation_and_ground_state": ["The learned potential PET-OMat, first guess at the structure, which DFT may not use (12 atoms): 11 s on 4 vCPUs (AMD EPYC).", "r²SCAN single point, 7 runs (12 atoms): from 8 s (144 k-points, light settings) to 16 s (160 k-points, spin-polarised, light settings) on 4 vCPUs (AMD EPYC), summing to 86 s.", "r²SCAN single point, 24 runs (spin-polarised): from 8 s (12 atoms, 216 k-points, light settings) to 24 s (48 atoms, 40 k-points, light settings) on 16 vCPUs, summing to 6.0 min.", "r²SCAN relaxation, 8 runs: from 11 s (12 atoms, 144 k-points, 8 steps) to 57 s (24 atoms, 72 k-points, spin-polarised, 15 steps) on 16 vCPUs, summing to 3.2 min.", "r²SCAN single point (24 atoms, 108 k-points, spin-polarised, light settings): 27 s on 16 vCPUs (AMD EPYC).", "r²SCAN single point with band energies, 3 runs (12 atoms, 252 k-points, spin-polarised): from 15 s (bands at 15 k-points) to 33 s (bands at 447 k-points) on 16 vCPUs (AMD EPYC), summing to 66 s.", "Together these used 3.0 vCPU-hours."]}}